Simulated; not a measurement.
{"formula": "La6IrCl11", "space_group": "C2/m", "property": "Mössbauer parameters", "of": {"nucleus": "193Ir"}, "method": {"name": "r²SCAN+rVV10", "program": "dft", "known_error": "These runs use's own PAW data, which differ from the ground state's."}, "notes": ["Spin–orbit coupling is left out, which can move the gradients at and beside Ir. In our tests it moved some heavy elements' by next to nothing, and Bi's in Bi₂Se₃ by over half."], "caution": "The crystal's structure or ground state is in some doubt; see the notes after the results.", "values": {"sites": {"Ir": {"isomer_shift_mm_per_s": 3.34, "quadrupole_splitting_mm_per_s": 15.29, "Vzz_1e21_V_per_m2": 99.1, "asymmetry": 0.07, "Vzz_axis": "towards a neighbouring La"}}}, "structure": {"cell": {"a": 10.432, "b": 12.922, "c": 7.434, "beta": 94.76}, "sites": [["La", "4i", 0.1938, 0, 0.2372], ["La", "8j", 0.139, 0.1565, 0.769], ["Ir", "2a", 0, 0, 0], ["Cl", "2c", 0, 0, 0.5], ["Cl", "4i", 0.3103, 0, 0.6326], ["Cl", "8j", 0.1235, 0.2187, 0.3628], ["Cl", "8j", 0.1507, 0.356, 0.946]], "relaxed_in": "r²SCAN+rVV10", "starting_structure": "a guess, made by putting other elements into another crystal's structure, and relaxing or resizing it with learned potentials"}, "ground_state": {"method": "r²SCAN+rVV10", "program": "dft", "energy_above_hull_meV_per_atom": 0, "magnetic_order": "none"}, "notes_on_the_results": {"notes": ["The parameters are for atoms at rest. Velocities are for the γ ray of 73 keV. The splitting has the sign of eQVzz, for the ground level's tabulated quadrupole moment Q of +751 mb (Stone, IAEA, INDC(NDS)-0833, 2021).", "By Löwdin's projections in the DFT code, Ir's d orbitals hold 7.87 electrons, and dxy + dx²−y² − (dxz + dyz)/2 − dz² is +0.11, with z along the axis of Vzz. These counts move charge from anions to cations, so they compare only between sites with like neighbours, and to about 0.03 electron. A positive imbalance makes Vzz more positive, but uneven p orbitals, which aren't counted, often outweigh it.", "The isomer shift is against Ir metal, from the density at the nucleus by a straight line that is fitted to the measured shifts of 7 sites. So few sites make the known error itself unsure, and five of them are complex ions, which we calculated in salts of our own choice.", "The remaining notes are on the crystal's structure and ground state.", "In our tests on compounds of Rh, Ir, Pd, Pt or Au with oxygen or a halogen, so narrow a gap in r²SCAN+rVV10 was typically 45 to 65% narrower than HSE06's, which may itself be too wide."]}, "run_times": {"this_property": ["r²SCAN+rVV10 single point with electric field gradients (18 atoms, 80 k-points): 99 s on 4 vCPUs (Intel Xeon).", "r²SCAN+rVV10 single point (18 atoms, 80 k-points): 18 s on 16 vCPUs (AMD EPYC).", "Together these used 11 vCPU-minutes."]}}